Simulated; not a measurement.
{"formula": "BaCaGa2Si2", "space_group": "P6_3/mmc", "property": "relaxed structure and formation energy", "method": {"name": "r²SCAN", "program": "dft", "known_error": "On alloys and other crystals with few anions or none in our tests, it missed measured formation enthalpies by 0.05 eV per atom and volumes by 1.5% on average. Its competing phases and elements may have used any of our builds. Put on one zero, their energies agreed within 0.13 meV per atom in nine of ten, but about one magnetic run in fifty ended in another state."}, "notes": ["A learned potential took the relaxation's first steps, and DFT finished it. No distortion of lower symmetry was looked for, except any that an order of spins or orbitals brings, so the crystal may be unstable against one.", "The hull is built from a list of measured and predicted phases of these elements, in the same method. Most of those were relaxed by a learned potential and then loosely by DFT, which in a few left the potential's cell as it was.", "The states at the Fermi level are averaged over about 0.1 eV.", "The formation energy is relative to bcc Ba, fcc Ca, α-Ga and diamond Si.", "Our list of phases has no other structure of this formula, so none was compared."], "structure": {"cell": {"a": 4.173, "c": 19.072}, "sites": [["Ba", "2a", 0, 0, 0], ["Ca", "2b", 0, 0, 0.25], ["Ga", "4f", "1/3", "2/3", 0.1473], ["Si", "4f", "1/3", "2/3", 0.6278]], "relaxed_in": "r²SCAN", "before_relaxation": {"source": "a calculated one from the Open Quantum Materials Database", "space_group": "P6_3/mmc", "cell": {"a": 4.211, "c": 18.971}, "sites": [["Ba", "2a", 0, 0, 0], ["Ca", "2b", 0, 0, 0.25], ["Ga", "4f", "1/3", "2/3", 0.1462], ["Si", "4f", "1/3", "2/3", 0.6279]]}}, "values": {"formation_energy_eV_per_atom": -0.544, "energy_above_hull_meV_per_atom": 1, "cohesive_energy_eV_per_atom": 3.73, "band_gap_eV": 0.0, "states_at_fermi_level_per_eV_per_atom": 0.47, "unenhanced_sommerfeld_coefficient_mJ_per_K2_per_mol_of_atoms": 1.1, "density_g_per_cm3": 4.31, "volume_Å3_per_atom": 23.97, "magnetic_order": "none", "dimensions_of_bonding": 3, "is_polar": false, "nearest_neighbours_Å": {"Ga–Si": 2.44, "Ca–Ga": 3.11, "Ba–Si": 3.43}, "neighbours": {"Ba": "6 Si at 3.43 Å, 6 Ga at 3.70 Å and 6 Ba at 4.17 Å", "Ca": "6 Ga at 3.11 Å and 6 Si at 3.35 Å", "Ga": "3 Si at 2.44 Å, 3 Ca at 3.11 Å and 3 Ba at 3.70 Å", "Si": "3 Ga at 2.44 Å, 3 Ca at 3.35 Å and 3 Ba at 3.43 Å"}, "shortest_distances_of_other_pairs_Å": {"Ga–Ga": 3.92}, "lowest_mixture_of_other_formulas": [{"formula": "BaGaSi", "space_group": "P-6m2", "share_of_atoms": 0.5, "formation_energy_eV_per_atom": -0.555, "structure_is_from": "the Materials Project"}, {"formula": "CaGaSi", "space_group": "P6_3/mmc", "share_of_atoms": 0.5, "formation_energy_eV_per_atom": -0.535, "structure_is_by_analogy": true}], "energy_above_that_mixture_meV_per_atom": 1}, "notes_on_the_results": {"notes": ["No moments survive from a start with parallel spins."]}, "run_times": {"relaxation_and_ground_state": ["The learned potential PET-MAD, first guess at the structure, which DFT may not use (12 atoms): 19 s on 4 vCPUs (AMD EPYC).", "r²SCAN single point, 4 runs (12 atoms): from 11 s (162 k-points, light settings) to 19 s (162 k-points, spin-polarised, light settings) on 4 vCPUs (AMD EPYC), summing to 63 s.", "r²SCAN relaxation (12 atoms, 162 k-points, 6 steps): 12 s on 16 vCPUs (AMD EPYC).", "r²SCAN single point with band energies (12 atoms, 200 k-points, bands at 96 k-points): 11 s on 16 vCPUs (AMD EPYC).", "Together these used 12 vCPU-minutes."]}}